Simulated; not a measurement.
{"material": "amorphous NbYO₄ on GaN", "family": "amorphous insulators on GaN and silicon carbide", "design": {"channel": "GaN", "host": "Y", "guest": "Nb", "share": 0.5, "nitrogen": 0}, "what": "one cell of amorphous NbYO₄", "formula": "Nb16Y16O64", "method": "Quenched from the melt with the learned potential PET-MAD, which also gave the vibrations, and relaxed with its cell in r²SCAN (our DFT code). The gap with vibrations is from one snapshot, so its difference from the gap at rest is noisy. A gap is at Γ. It passes over one filled level for every 20 anions, and up to as many empty ones that are spread over fewer than ten atoms. The number of empty levels that are passed over is 1 in r²SCAN, 3 in HSE06, and in dielectric-dependent PBE0 3 at rest and 3 in the snapshot. So those four gaps may not all end on the same level. With 1 empty level passed over in each, and the same filled ones, the gaps would be 3.84, 4.92, 5.75 and 5.53 eV. Our DFT code is version 0.2.0, and VASP is version 6.6.1, in our patched build r10. PET-MAD gives forces in two ways, as the gradient of its energy and by a quicker direct prediction, which needn't agree with it. This cell was quenched with the gradient, and the glasses in the method's own check against measurements with the direct forces. The optical permittivity is from r²SCAN in VASP.", "check_against_measurements": {"summary": "Barriers for holes were compared with 18 photoemission values from three groups, mostly of simple oxides on GaN. A change of insulator within one group's values was 0.63 eV off, against 1.03 eV for predicting no change, but among the metal oxides alone it was hardly better than predicting no change. Barriers for electrons failed the same check (1.6 eV off, no better than no change), and oxynitrides, the interface's own dipole and the other properties are unchecked.", "properties": {"barrier for holes": {"bar": "missed, with an error in a change of 0.63 eV, where 0.5 was allowed and predicting no change gives 1.03", "least_change_taken_as_resolved": "0.65 eV"}}, "failed": {"barrier for electrons": "an error in a change of 1.63 eV, against a bar of 0.50 and 1.60 for predicting no change"}}, "known_limit": "Against 12 measured cases on GaN and SiC, ten of this method's conduction edges were within about 0.8 eV, as often high as low. MgO's was about 3 eV too low, and that of an oxide of Al and Ti 1.5 eV too high. So a change in the barrier for electrons between insulators was no better than predicting none.", "caveats": ["By our own rule, a cell is partly crystallised if its cations' strongest Bragg peak is over half a perfect crystal's. Glassy ones have 0.15 to 0.4 of it, and some lie between.", "The hybrid's gaps of these glasses can miss those of real films by about 2 eV either way. Silica's is 9.9 eV against a measured 8.9 (Afanas'ev and Stesmans, 2000), and MgO's barriers on GaN are 2.3 eV for holes and 0.1 for electrons, against a measured 1.2 and 2.8 (Supardan and colleagues, 2019)."], "quench_ps": 13.8, "partly_crystallised": false, "density_g_cm3": 4.723, "optical_permittivity_zz": 3.902, "gap_ev": {"r2scan": 3.842, "hse06": 5.136, "dielectric_dependent_pbe0": 5.964, "dielectric_dependent_pbe0_with_vibrations": 5.689}, "cations": {"Nb": {"anions_around": 5.688, "median_bond_angstrom": 1.968}, "Y": {"anions_around": 7.188, "median_bond_angstrom": 2.318}}, "largest_force_left_ev_angstrom": 0.264, "structure_from_learned_potential": {"lattice_angstrom": [[11.335, 0.0, 0.0], [0.0, 11.335, 0.0], [0.0, 0.0, 11.335]], "sites_fractional": [["Nb", 0.0293, 0.3278, 0.6865], ["O", 0.2667, 0.5348, 0.1712], ["O", 0.7697, 0.1021, 0.8629], ["O", 0.8532, 0.8647, 0.7897], ["Nb", 0.1475, 0.8974, 0.2318], ["Y", 0.5209, 0.3171, 0.9668], ["Y", 0.626, 0.5319, 0.7245], ["Y", 0.5256, 0.7939, 0.8948], ["O", 0.357, 0.4022, 0.4188], ["O", 0.4389, 0.2994, 0.1861], ["O", 0.5949, 0.1872, 0.506], ["Y", 0.9236, 0.926, 0.4153], ["O", 0.4774, 0.9056, 0.0964], ["O", 0.0045, 0.0064, 0.8826], ["O", 0.2534, 0.1974, 0.4764], ["Y", 0.4554, 0.0841, 0.1756], ["Y", 0.3845, 0.743, 0.1704], ["O", 0.014, 0.1701, 0.679], ["Nb", 0.814, 0.7164, 0.908], ["O", 0.9417, 0.7847, 0.0108], ["O", 0.5, 0.4218, 0.6097], ["O", 0.7891, 0.2418, 0.2848], ["O", 0.606, 0.8936, 0.5126], ["O", 0.4543, 0.2389, 0.7995], ["O", 0.4371, 0.03, 0.3961], ["Nb", 0.3319, 0.3986, 0.2495], ["O", 0.2666, 0.0741, 0.2272], ["O", 0.6104, 0.1736, 0.0705], ["Y", 0.1325, 0.0185, 0.7096], ["Nb", 0.8463, 0.988, 0.9267], ["Nb", 0.9521, 0.7894, 0.6772], ["O", 0.7141, 0.8547, 0.9711], ["O", 0.5373, 0.7774, 0.3054], ["O", 0.3693, 0.4435, 0.9717], ["Nb", 0.6157, 0.5529, 0.1686], ["Nb", 0.2614, 0.0539, 0.4107], ["O", 0.3733, 0.1575, 0.0049], ["Nb", 0.3296, 0.5783, 0.8884], ["O", 0.9469, 0.391, 0.8088], ["O", 0.0465, 0.6442, 0.6024], ["Nb", 0.2347, 0.7068, 0.642], ["O", 0.9362, 0.5754, 0.3713], ["O", 0.7928, 0.8301, 0.3012], ["O", 0.1931, 0.7789, 0.1217], ["O", 0.6773, 0.6977, 0.8101], ["Y", 0.9157, 0.6703, 0.1911], ["Y", 0.4151, 0.8243, 0.4703], ["O", 0.2747, 0.6809, 0.4902], ["O", 0.8637, 0.7564, 0.5336], ["O", 0.1878, 0.3556, 0.6821], ["O", 0.4921, 0.9721, 0.8304], ["O", 0.6324, 0.0433, 0.2655], ["Y", 0.83, 0.4154, 0.9622], ["O", 0.6421, 0.4173, 0.4051], ["Y", 0.3556, 0.2821, 0.6243], ["Nb", 0.506, 0.4834, 0.4563], ["O", 0.559, 0.6756, 0.0741], ["O", 0.5288, 0.6386, 0.5049], ["O", 0.9891, 0.4982, 0.1125], ["O", 0.3005, 0.1122, 0.6985], ["O", 0.7904, 0.6028, 0.0282], ["O", 0.4764, 0.605, 0.8174], ["O", 0.0914, 0.9845, 0.1006], ["O", 0.1605, 0.5735, 0.9505], ["O", 0.7349, 0.6088, 0.262], ["Y", 0.1243, 0.8481, 0.9553], ["O", 0.2333, 0.0115, 0.8933], ["Nb", 0.9198, 0.5617, 0.5259], ["Nb", 0.6203, 0.0411, 0.4366], ["Nb", 0.3838, 0.0883, 0.8436], ["O", 0.195, 0.3226, 0.1949], ["Nb", 0.1383, 0.4557, 0.0644], ["O", 0.26, 0.5716, 0.7319], ["O", 0.2948, 0.8575, 0.3108], ["O", 0.345, 0.7292, 0.9594], ["Y", 0.6595, 0.8705, 0.1654], ["O", 0.0943, 0.0117, 0.3639], ["O", 0.6531, 0.4154, 0.0942], ["Y", 0.691, 0.7245, 0.4283], ["O", 0.9089, 0.6498, 0.789], ["O", 0.1175, 0.8105, 0.7483], ["O", 0.2498, 0.9457, 0.5345], ["O", 0.9377, 0.3879, 0.5476], ["O", 0.1231, 0.3192, 0.9786], ["O", 0.0235, 0.8041, 0.2891], ["Nb", 0.7591, 0.1691, 0.1408], ["O", 0.7869, 0.068, 0.4546], ["O", 0.7596, 0.5572, 0.5665], ["Y", 0.1824, 0.1517, 0.0611], ["O", 0.861, 0.2515, 0.05], ["O", 0.8176, 0.0147, 0.1032], ["O", 0.9937, 0.9301, 0.5984], ["O", 0.3664, 0.7903, 0.6764], ["O", 0.6687, 0.4081, 0.8568], ["Y", 0.7657, 0.2763, 0.4613], ["O", 0.4781, 0.5307, 0.2664]]}, "structure_after_r2scan": {"lattice_angstrom": [[11.044, -0.065, 0.277], [-0.065, 11.291, -0.077], [0.277, -0.077, 11.097]], "sites_fractional": [["Nb", 0.0715, 0.2978, 0.6377], ["O", 0.2276, 0.5146, 0.2231], ["O", 0.7746, 0.0791, 0.8577], ["O", 0.8448, 0.8403, 0.7973], ["Nb", 0.1204, 0.8864, 0.2388], ["Y", 0.5358, 0.3498, 0.9505], ["Y", 0.6544, 0.5319, 0.7173], ["Y", 0.5262, 0.8216, 0.9418], ["O", 0.349, 0.4332, 0.4689], ["O", 0.4325, 0.2935, 0.2432], ["O", 0.5464, 0.2059, 0.4865], ["Y", 0.9232, 0.0224, 0.4654], ["O", 0.5077, 0.9205, 0.1091], ["O", 0.0174, 0.9962, 0.8677], ["O", 0.2515, 0.2421, 0.4272], ["Y", 0.4616, 0.0991, 0.1643], ["Y", 0.3424, 0.6851, 0.2085], ["O", 0.043, 0.1358, 0.6039], ["Nb", 0.7976, 0.6973, 0.9256], ["O", 0.9468, 0.763, 0.9993], ["O", 0.5465, 0.4324, 0.5701], ["O", 0.7715, 0.2778, 0.2741], ["O", 0.5719, 0.9334, 0.5285], ["O", 0.4852, 0.2383, 0.7848], ["O", 0.419, 0.0402, 0.3706], ["Nb", 0.3097, 0.3811, 0.3008], ["O", 0.2641, 0.0556, 0.2021], ["O", 0.6122, 0.1995, 0.0591], ["Y", 0.1556, 0.9893, 0.6986], ["Nb", 0.8567, 0.9772, 0.9298], ["Nb", 0.9411, 0.7593, 0.6816], ["O", 0.7237, 0.8477, 0.9964], ["O", 0.5212, 0.7518, 0.3438], ["O", 0.3489, 0.4462, 0.0155], ["Nb", 0.6194, 0.5781, 0.1978], ["Nb", 0.2497, 0.0846, 0.3773], ["O", 0.375, 0.1637, 0.9913], ["Nb", 0.3329, 0.5611, 0.8917], ["O", 0.9672, 0.3522, 0.754], ["O", 0.0595, 0.6417, 0.5738], ["Nb", 0.2249, 0.6828, 0.6245], ["O", 0.9174, 0.55, 0.3499], ["O", 0.7627, 0.9286, 0.3868], ["O", 0.1551, 0.7404, 0.1344], ["O", 0.6466, 0.6862, 0.8469], ["Y", 0.9448, 0.656, 0.1752], ["Y", 0.3958, 0.8625, 0.4692], ["O", 0.322, 0.6626, 0.4792], ["O", 0.8326, 0.6809, 0.5698], ["O", 0.2191, 0.3253, 0.6937], ["O", 0.5132, 0.9732, 0.8267], ["O", 0.6351, 0.0724, 0.2647], ["Y", 0.8862, 0.4182, 0.9246], ["O", 0.6424, 0.5312, 0.3769], ["Y", 0.3996, 0.286, 0.6093], ["Nb", 0.4811, 0.5543, 0.4651], ["O", 0.5277, 0.6727, 0.1017], ["O", 0.5515, 0.6628, 0.5742], ["O", 0.0024, 0.4808, 0.0978], ["O", 0.3253, 0.1031, 0.682], ["O", 0.7893, 0.5853, 0.0479], ["O", 0.4769, 0.496, 0.8195], ["O", 0.0867, 0.9551, 0.0898], ["O", 0.1646, 0.5426, 0.9322], ["O", 0.7474, 0.7045, 0.2426], ["Y", 0.1405, 0.8186, 0.9511], ["O", 0.2525, 0.9923, 0.8846], ["Nb", 0.9359, 0.53, 0.5053], ["Nb", 0.6273, 0.0624, 0.4386], ["Nb", 0.4045, 0.0916, 0.8299], ["O", 0.1965, 0.2966, 0.1905], ["Nb", 0.1582, 0.422, 0.0704], ["O", 0.2835, 0.5721, 0.72], ["O", 0.2667, 0.8384, 0.312], ["O", 0.343, 0.7207, 0.9464], ["Y", 0.6809, 0.888, 0.191], ["O", 0.0757, 0.0366, 0.3374], ["O", 0.6203, 0.4383, 0.1217], ["Y", 0.6911, 0.7523, 0.4449], ["O", 0.8831, 0.6113, 0.7979], ["O", 0.0987, 0.7687, 0.7567], ["O", 0.2237, 0.9818, 0.5036], ["O", 0.0464, 0.4014, 0.5044], ["O", 0.1212, 0.2977, 0.9707], ["O", 0.9845, 0.8133, 0.3023], ["Nb", 0.7586, 0.1907, 0.1341], ["O", 0.7693, 0.1447, 0.4895], ["O", 0.8011, 0.4464, 0.5698], ["Y", 0.1787, 0.1246, 0.0374], ["O", 0.8673, 0.2619, 0.0319], ["O", 0.8231, 0.0289, 0.1054], ["O", 0.9823, 0.893, 0.5934], ["O", 0.2974, 0.8274, 0.6526], ["O", 0.7049, 0.4142, 0.8588], ["Y", 0.6943, 0.3376, 0.4472], ["O", 0.4443, 0.5339, 0.2854]]}, "run_times": ["r²SCAN and HSE06 on the channel's crystal in our DFT code (4 atoms): 11 s on 16 vCPUs (Intel Xeon).", "melt and quench of the insulator on the channel with PET-MAD, 10 runs (279 atoms): 805 to 2,415 s each on 16 vCPUs (AMD EPYC, Intel Xeon).", "r²SCAN relaxation of the stack in our DFT code, 10 runs (369 atoms): 397 to 847 s each on 16 vCPUs (AMD EPYC, Intel Xeon).", "melt, quench and vibrations of the glass with PET-MAD, on its energy's gradient, 6 runs (96 atoms): 2,580 to 2,830 s each on 4 vCPUs (AMD EPYC).", "r²SCAN relaxation of the glass in our DFT code, 6 runs (96 atoms): 175 to 1,044 s each on 16 vCPUs (AMD EPYC, Intel Xeon).", "levels of the glass in our DFT code, once with HSE06 and twice with dielectric-dependent PBE0, 6 runs (96 atoms): 197 to 313 s each on 16 vCPUs (AMD EPYC)."]}